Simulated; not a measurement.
{"formula": "Na3BiNp2Se6", "space_group": "C2/m", "property": "orbital make-up of the electronic states", "method": {"name": "r²SCAN+rVV10, with Löwdin's projections of the states", "program": "our DFT code", "known_error": "In our tests on 61 crystals, our DFT code and VASP agreed within 0.05 eV on a centre and 1 point on a share nine times in ten, but another choice of orbitals often changes a share by 10 to 60% of itself, and typically moves a centre by 0.1 eV, or by 0.3 for an early metal's d and 0.7 for a metal's p."}, "notes": ["Our DFT code projects the states on free atoms' orbitals, made orthogonal by Löwdin's method, and our own script averages over energy, so counts and shares are approximate.", "A shell's centre is the mean energy of the middle 80% of its filled states, over all its element's atoms, and its marks are the means around their 10% and 90% points. Its count includes its share of the bonds, so a formally empty shell has one too.", "Energies are from the valence-band top, and states are counted down to −12 eV, or −17 for Bi 6s, Bi 6p, Np 6d and Se 4p. A shell may have gaps between its marks, so its centre is a mean and needn't be a level. Weight in a distant band can pull a mark far out, and the centre too.", "In reality the 5f states of Np are much changed by spin–orbit coupling and by correlation, which are left out, so their figures are only a rough guide.", "The shares of the highest filled and the lowest empty state are means over any states that are degenerate with them. Those within 0.3 eV can differ, since a flatter band nearby can outweigh that state.", "The rest of the states lies in shells that aren't named, such as most elements' outer s, or in no orbital, as between the atoms. Most metals' empty p shells aren't projected on, so their neighbours' counts and shares take in part of that weight.", "The d shell of Np is wide enough to take in part of the neighbours' states, so its weight in the filled states can be too high.", "These states are calculated without spin–orbit coupling, which would split Bi 6p and Se 4p, and could mix or swap the make-up of the band edges.", "The remaining notes are on the crystal's structure and ground state.", "A partly filled 5f shell has several states in r²SCAN, and a calculation can end in one that is up to 0.1 eV per atom above the lowest, with another gap and another ranking of the magnetic orders.", "The ground state's moments on neptunium are the spins alone, without the orbital moments that spin–orbit coupling brings. The real moments on neptunium, and their order, may be quite different, or they may vanish.", "r²SCAN puts the filled 5f levels of neptunium too high and the empty ones too low, so the real gap may be much wider than r²SCAN's.", "The ground state's band edges weren't searched for again with spin–orbit coupling, so its gap with that may be too wide. The ground state's two gaps alone don't show whether spin–orbit coupling has inverted the bands.", "With spin–orbit coupling a gap in r²SCAN+rVV10 is usually too narrow, unless the bands are inverted, so it needn't be nearer the real one than the gap without.", "r²SCAN+rVV10 can choose the wrong magnetic order, or give one to a crystal that really has none."], "caution": "The crystal's structure or ground state is in some doubt; see the notes after the results.", "structure": {"cell": {"a": 7.347, "b": 12.654, "c": 7.288, "beta": 109.37}, "sites": [["Na", "2a", 0, 0, 0], ["Na", "4g", 0, 0.3372, 0], ["Bi", "2d", 0, 0.5, 0.5], ["Np", "4h", 0, 0.1684, 0.5], ["Se", "4i", 0.246, 0, 0.7384], ["Se", "8j", 0.2473, 0.3334, 0.7409]], "relaxed_in": "r²SCAN+rVV10", "starting_structure": "a calculated one from the Alexandria database"}, "values": {"filled_shells": {"Bi 6s": {"electrons_per_atom": 2.0, "centre_eV": -10.87, "lower_mark_eV": -13.8, "upper_mark_eV": -3.8}, "Bi 6p": {"electrons_per_atom": 2.2, "centre_eV": null, "lower_mark_eV": null, "upper_mark_eV": -3.1}, "Np 6d": {"electrons_per_atom": 1.9, "centre_eV": null, "lower_mark_eV": null, "upper_mark_eV": -2.0}, "Np 5f": {"electrons_per_atom": 4.2, "centre_eV": -0.42, "lower_mark_eV": -1.7, "upper_mark_eV": -0.1}, "Se 4p": {"electrons_per_atom": 4.7, "centre_eV": -2.75, "lower_mark_eV": -4.3, "upper_mark_eV": -1.8}}, "shares_within_0.3_eV_of_the_valence_band_top_percent": {"Np 5f": 85, "Se 4p": 12, "Np 6d": 1, "Bi 6p": 1, "the rest": 1}, "shares_within_0.3_eV_of_the_conduction_band_bottom_percent": {"Np 5f": 70, "Np 6d": 10, "Bi 6p": 9, "Se 4p": 5, "the rest": 6}, "shares_of_the_highest_filled_state_percent": {"Np 5f": 79, "Se 4p": 17, "Np 6d": 1, "Bi 6s": 1, "the rest": 1}, "shares_of_the_lowest_empty_state_percent": {"Np 5f": 36, "Bi 6p": 32, "Se 4p": 11, "Np 6d": 10, "the rest": 11}}, "ground_state": {"method": "r²SCAN+rVV10", "program": "our DFT code", "energy_above_hull_meV_per_atom": 2, "magnetic_order": "antiferromagnetic", "kind_of_order_is_decided_in_this_method": false}, "notes_on_the_results": {"notes": ["Part of Bi 6p lies far down, among the s bands, which pull its lower mark down to −10.7 eV, and can pull its centre too, which comes out at −4.68 eV, so neither is given as a value.", "Part of Np 6d lies far down, among the s bands, which pull its lower mark down to −12.9 eV, and can pull its centre too, which comes out at −4.31 eV, so neither is given as a value.", "The remaining notes are on the crystal's structure and ground state.", "Its orders lie further apart than couplings of spins could put them, mostly by their fillings of the 5f orbitals, so the order is in doubt."]}, "run_times": {"this_property": ["Our DFT code, r²SCAN+rVV10 single point with density of states (24 atoms, 36 k-points, 288-point k-mesh for the density of states, spin-polarised): 4.6 min on 16 vCPUs (AMD EPYC)."]}}